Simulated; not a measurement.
{"formula": "In6Ga8Sn", "space_group": "R-3", "property": "orbital make-up of the electronic states", "method": {"name": "r²SCAN, with Löwdin's projections of the states", "program": "our DFT code", "known_error": "In our tests on 61 crystals, our DFT code and VASP agreed within 0.05 eV on a centre and 1 point on a share nine times in ten, but another choice of orbitals often changes a share by 10 to 60% of itself, and typically moves a centre by 0.1 eV, or by 0.3 for an early metal's d and 0.7 for a metal's p."}, "notes": ["Our DFT code projects the states on free atoms' orbitals, made orthogonal by Löwdin's method, and our own script averages over energy, so counts and shares are approximate.", "A shell's centre is the mean energy of the middle 80% of its filled states, over all its element's atoms, and its marks are the means around their 10% and 90% points. Its count includes its share of the bonds, so a formally empty shell has one too.", "Energies are from the Fermi level, and states are counted down to −17 eV. A shell may have gaps between its marks, so its centre is a mean and needn't be a level. Weight in a distant band can pull a mark far out, and the centre too.", "Densities of states are of both spins, and are converged to about 5%, except beside narrow peaks and in dips. Those at the Fermi level are averaged over about 0.1 eV, so beside a steep edge they take in its tail.", "The rest of the states lies in shells that aren't named, such as most elements' outer s, or in no orbital, as between the atoms.", "These states are calculated without spin–orbit coupling, which would split In 5p and Sn 5p.", "The remaining notes are on the crystal's structure and ground state.", "r²SCAN puts grey tin, the reference for Sn, about 0.1 eV per atom too far below white tin, the metal (against the real difference in Mehl et al., arXiv:2010.07168). So a metal's formation energy can be about 0.1 eV too high for each Sn atom, as our fit to measured intermetallics also finds, with a wide scatter. That changes its energy above the hull only where elemental Sn is a competing phase."], "structure": {"cell": {"a": 7.146, "c": 24.042}, "sites": [["In", "18f", -0.0076, 0.3462, 0.9278], ["Ga", "6c", 0, 0, 0.3303], ["Ga", "18f", 0.0005, 0.327, 0.1437], ["Sn", "3a", 0, 0, 0]], "relaxed_in": "r²SCAN", "starting_structure": "a calculated one from the Alexandria database"}, "values": {"filled_shells": {"In 5s": {"electrons_per_atom": 1.1, "centre_eV": -5.09, "lower_mark_eV": -9.1, "upper_mark_eV": -1.4}, "In 5p": {"electrons_per_atom": 1.7, "centre_eV": -3.72, "lower_mark_eV": -8.5, "upper_mark_eV": -0.6}, "Ga 4s": {"electrons_per_atom": 1.2, "centre_eV": -5.89, "lower_mark_eV": -9.6, "upper_mark_eV": -1.7}, "Ga 4p": {"electrons_per_atom": 2.0, "centre_eV": -3.33, "lower_mark_eV": -8.1, "upper_mark_eV": -0.6}, "Sn 5s": {"electrons_per_atom": 1.5, "centre_eV": -6.83, "lower_mark_eV": -9.3, "upper_mark_eV": -2.1}, "Sn 5p": {"electrons_per_atom": 2.4, "centre_eV": -2.7, "lower_mark_eV": -6.5, "upper_mark_eV": -0.5}}, "states_at_the_fermi_level_per_eV_per_atom": 0.4, "mean_states_per_eV_per_atom_in_ranges_from_the_fermi_level": {"−1.5 to 0 eV": 0.44, "−0.3 to 0 eV": 0.39, "0 to 0.3 eV": 0.41, "0 to 1.5 eV": 0.39}, "shares_at_the_fermi_level_percent": {"Ga 4p": 47, "In 5p": 26, "Sn 5p": 9, "Ga 4s": 8, "In 5s": 8, "Sn 5s": 1, "the rest": 2}, "states_at_the_fermi_level_per_eV_per_atom_of_its_element": {"In 5s": 0.076, "In 5p": 0.27, "Ga 4s": 0.062, "Ga 4p": 0.35, "Sn 5s": 0.067, "Sn 5p": 0.52}}, "ground_state": {"method": "r²SCAN", "program": "our DFT code", "energy_above_hull_meV_per_atom": 80, "magnetic_order": "none"}, "notes_on_the_results": {"notes": ["Within 1.5 eV of the Fermi level the density of states, per eV and atom and averaged over about 0.1 eV, is highest (0.53) at −1.20 eV. Within 1.5 eV of the Fermi level it is lowest (0.35) at +0.95 eV."]}, "run_times": {"this_property": ["Our DFT code, r²SCAN single point with density of states (15 atoms, 6×6×6 k-mesh, 11×11×11 k-mesh for the density of states): 2.1 min on 16 vCPUs (Intel Xeon)."]}}